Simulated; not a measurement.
{"formula": "YNiSb", "space_group": "F-43m", "property": "Pockels effect", "method": {"name": "r²SCAN perturbation theory for χ⁽²⁾, the Raman tensors, the Born charges and the vibrations at Γ, in a clamped cell at 0 K and at low optical frequency", "program": "The DFT code, with our own scripts for combining those by Veithen, Gonze and Ghosez's formula", "known_error": "In our tests on three crystals whose gaps in r²SCAN are under 1.5 eV, CdSe's r was 0.9 times the measured one, GaAs's 1.4 times, and CuCl's had the wrong sign."}, "notes": ["r is in Voigt's notation, with x, y and z along a, b and c. Symmetry gives the entries that aren't listed, and all change sign in the inverted crystal.", "Each largest value is over all polarisations of the light and directions of the field. The field's sense, which isn't given, is the one that makes r positive, and its parts' signs follow that.", "A field E changes the refractive index n by −n³rE/2.", "A direction in square brackets is a lattice vector's.", "The values leave out spin–orbit coupling."], "caution": "The crystal's structure or ground state is in some doubt; see the notes after the results.", "structure": {"cell": {"a": 6.33}, "sites": [["Y", "4a", 0, 0, 0], ["Ni", "4c", 0.25, 0.25, 0.25], ["Sb", "4b", 0.5, 0.5, 0.5]], "relaxed_in": "r²SCAN", "starting_structure": "a measured one from the Crystallography Open Database"}, "values": {"largest_r_pm_per_V": 2.44, "largest_n3r_pm_per_V": 166, "largest_n3r_over_the_permittivity_along_the_field_pm_per_V": 8.45, "of_the_largest_r": {"light_polarised": "along [111]", "field": "along [111]", "electrons_part_pm_per_V": 3.28, "ions_part_pm_per_V": -0.84, "clamped_permittivity_along_the_field": 19.7, "vibrations_that_give_most": [{"frequency_cm-1": 166, "part_pm_per_V": -0.63, "kinetic_energy": "55% on Ni and 42% on Sb"}, {"frequency_cm-1": 198, "part_pm_per_V": -0.22, "kinetic_energy": "65% on Y, 23% on Ni and 13% on Sb"}]}, "r_pm_per_V": {"r41": 2.11}, "electrons_parts_pm_per_V": {"r41": 2.84}, "ions_parts_pm_per_V": {"r41": -0.73}, "refractive_index": 4.084}, "ground_state": {"method": "r²SCAN", "program": "dft", "energy_above_hull_meV_per_atom": 0, "magnetic_order": "none"}, "notes_on_the_results": {"notes": ["The electrons' response keeps r²SCAN's own gap, which is about 0.4 eV on its k-mesh, though a mesh can miss the band edges. The cell is clamped, as above its acoustic resonances, so the part that a piezoelectric strain adds is left out.", "The product n³r is largest for about the same light and field as r.", "The ratio of n³r to the clamped permittivity along the field is largest for about the same light and field as r.", "The remaining notes are on the crystal's structure and ground state.", "Without spin–orbit coupling, a narrow gap in r²SCAN of a compound of Sb, Te, Hg or Tl can be too wide as well as too narrow."]}, "run_times": {"this_property": ["r²SCAN DFPT Raman tensors and χ⁽²⁾ with their ground state (3 atoms, 5×5×5 k-mesh, 11×11×11 k-mesh for the density and further k-points of its own for the field's response): 28 s on 16 vCPUs (AMD EPYC).", "r²SCAN DFPT Γ-point phonons, permittivity and Born charges with their ground state (3 atoms, 7×7×7 k-mesh, 7×7×7 k-mesh for the density and further k-points of its own for the field's response): 22 s on 4 vCPUs (AMD EPYC).", "Together these used 8.9 vCPU-minutes."]}}